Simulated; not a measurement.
{"formula": "CaAgSn2S4", "space_group": "P2/m", "property": "relaxed structure and formation energy", "method": {"name": "r²SCAN", "program": "dft", "known_error": "On compounds other than oxides and halides in our tests, it missed measured formation enthalpies by 0.06 eV per atom and volumes by 1.6% on average. Its competing phases and elements may have used any of our builds. Put on one zero, their energies agreed within 0.13 meV per atom in nine of ten, but about one magnetic run in fifty ended in another state."}, "notes": ["A learned potential took the relaxation's first steps, and DFT finished it. No distortion of lower symmetry was looked for, except any that an order of spins or orbitals brings, so the crystal may be unstable against one.", "The values with spin–orbit coupling rest on a further run, with no atom moved. All the others leave it out.", "The hull is built from a list of measured and predicted phases of these elements, in the same method. Most of those were relaxed by a learned potential and then loosely by DFT, which in a few left the potential's cell as it was.", "In our tests the cohesive energies of 22 transition metals missed by 0.4 eV per atom on average, and a compound carries its elements' errors in proportion.", "The states at the Fermi level are averaged over about 0.1 eV.", "A label such as Sn1 counts that element's sites, in the structure's order.", "The formation energy is relative to fcc Ag, fcc Ca, grey Sn and orthorhombic S₈.", "Our list of phases has no other structure of this formula, so none was compared."], "structure": {"cell": {"a": 6.877, "b": 3.959, "c": 6.981, "beta": 109.27}, "sites": [["Ag", "1a", 0, 0, 0], ["Ca", "1e", 0.5, 0.5, 0], ["Sn", "1f", 0, 0.5, 0.5], ["Sn", "1g", 0.5, 0, 0.5], ["S", "2m", 0.2595, 0, 0.7519], ["S", "2n", 0.2548, 0.5, 0.2508]], "relaxed_in": "r²SCAN", "before_relaxation": {"source": "a calculated one from the Alexandria database", "space_group": "P2/m", "cell": {"a": 6.92, "b": 3.99, "c": 7.008, "beta": 109.4}, "sites": [["Ag", "1a", 0, 0, 0], ["Ca", "1e", 0.5, 0.5, 0], ["Sn", "1f", 0, 0.5, 0.5], ["Sn", "1g", 0.5, 0, 0.5], ["S", "2m", 0.2602, 0, 0.7525], ["S", "2n", 0.2548, 0.5, 0.2502]]}}, "values": {"formation_energy_eV_per_atom": -0.826, "energy_above_hull_meV_per_atom": 96, "cohesive_energy_eV_per_atom": 3.74, "band_gap_eV": 0.0, "states_at_fermi_level_per_eV_per_atom": 0.23, "unenhanced_sommerfeld_coefficient_mJ_per_K2_per_mol_of_atoms": 0.53, "density_g_per_cm3": 4.75, "volume_Å3_per_atom": 22.43, "magnetic_order": "none", "formation_energy_with_spin_orbit_eV_per_atom": -0.819, "band_gap_with_spin_orbit_eV": 0.0, "states_at_fermi_level_with_spin_orbit_per_eV_per_atom": 0.23, "dimensions_of_bonding": 3, "is_polar": false, "nearest_neighbours_Å": {"Sn–S": 2.78, "Ca–S": 2.79, "Ag–S": 2.83}, "neighbours": {"Ag": "6 S (4 at 2.83 and 2 at 2.87 Å) [AgS₆ octahedron]", "Ca": "6 S (4 at 2.79 and 2 at 2.80 Å) [CaS₆ octahedron]", "Sn1": "6 S at 2.85 Å [SnS₆ octahedron]", "Sn2": "6 S (2 at 2.78 and 4 at 2.80 Å) [SnS₆ octahedron]", "S1": "3 Sn (1 at 2.78 and 2 at 2.85 Å), 2 Ca at 2.79 Å and 1 Ag at 2.87 Å", "S2": "3 Sn (2 at 2.80 and 1 at 2.85 Å), 1 Ca at 2.80 Å and 2 Ag at 2.83 Å"}, "shortest_distances_of_other_pairs_Å": {"Ag–Ag": 3.96, "Ca–Ca": 3.96, "Sn–Sn": 3.96, "Ag–Ca": 3.97}, "lowest_mixture_of_other_formulas": [{"formula": "Sn2S3", "space_group": "Pnma", "share_of_atoms": 0.625, "formation_energy_eV_per_atom": -0.491, "structure_is_from": "the Materials Project"}, {"formula": "CaS", "space_group": "Fm-3m", "share_of_atoms": 0.25, "formation_energy_eV_per_atom": -2.461, "structure_is_from": "the Materials Project"}, {"formula": "Ag", "share_of_atoms": 0.125}], "energy_above_that_mixture_meV_per_atom": 96}, "notes_on_the_results": {"notes": ["Through its 6 S, Ag shares edges with 2 Ag, 4 Ca and 6 Sn, and corners with 6 Sn. Through its 6 S, Ca shares edges with 4 Ag, 2 Ca and 6 Sn, and corners with 6 Sn. Through its 6 S, Sn1 shares edges with 4 Ag, 2 Ca and 6 Sn, and corners with 6 Ca. Through its 6 S, Sn2 shares edges with 2 Ag, 4 Ca and 6 Sn, and corners with 6 Ag.", "No lower state came from starting with parallel spins."]}, "run_times": {"relaxation_and_ground_state": ["The learned potential PET-MAD, first guess at the structure, which DFT may not use (8 atoms): 13 s on 4 vCPUs (AMD EPYC).", "r²SCAN single point, 4 runs (8 atoms): from 12 s (200 k-points, light settings) to 22 s (200 k-points, spin-polarised, light settings) on 4 vCPUs (AMD EPYC), summing to 69 s.", "r²SCAN single point (8 atoms, 480 k-points): 10 s on 16 vCPUs (AMD EPYC).", "r²SCAN relaxation (8 atoms, 240 k-points, 5 steps): 11 s on 16 vCPUs (AMD EPYC).", "r²SCAN single point with band energies (8 atoms, 250 k-points, bands at 354 k-points): 11 s on 16 vCPUs (AMD EPYC).", "r²SCAN single point with density of states (8 atoms, 120 k-points, 960-point k-mesh for the density of states): 9 s on 16 vCPUs (AMD EPYC).", "r²SCAN+SOC single point with density of states (8 atoms, 120 k-points, 960-point k-mesh for the density of states): 31 s on 16 vCPUs (AMD EPYC).", "Together these used 25 vCPU-minutes."]}}